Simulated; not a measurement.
{"formula": "La4Ni3O10", "space_group": "Cmce", "property": "relaxed structure and ground state", "method": {"name": "optB86b-vdW", "program": "VASP 6.6.1", "in_general": "The crystal is relaxed with density functional theory in VASP, a plane-wave PAW code, using optB86b-vdW, a nonlocal van der Waals functional, with spin. DFT starts from a learned potential's guess (PET-MAD or PET-OMat) where that lies near the starting structure, and from the starting structure too where the guess goes far. A few collinear magnetic orders are tried wherever a moment survives, and the relaxation keeps the starting symmetry unless such an order lowers it. All this is at 0 K, for perfectly ordered crystals, without zero-point energy, spin–orbit coupling or a Hubbard U. VASP gives the energies, forces and stresses, and our own optimiser moves the atoms and the cell, with the stress corrected for the finite cutoff.", "caveats": ["This functional's exchange is a GGA's, which makes a magnetic insulator's gap far too narrow, or closes it. In our test rev-vdW-DF2 gave NiCl₂ 1.0 eV, where HSE06 gave 4.2.", "The ground state's runs didn't search the filling of the open d or f shell, so a state of lower energy, perhaps with a gap, may have been missed."]}, "notes": ["This functional's exchange is a GGA's, which makes a magnetic insulator's gap far too narrow, or closes it. In our test rev-vdW-DF2 gave NiCl₂ 1.0 eV, where HSE06 gave 4.2."], "values": {"volume_Å3_per_atom": 11.98, "density_g_per_cm3": 7.27, "formation_energy_eV_per_atom": -2.571, "band_gap_eV": 0.0, "magnetic_order": "antiferromagnetic", "net_spin_moment_μB_per_formula_unit": 0.0, "largest_atomic_spin_moment_μB": 0.46}, "structure": {"cell": {"a": 5.389, "b": 27.705, "c": 5.456}, "sites": [["La", "8f", 0, 0.0673, 0.5003], ["La", "8f", 0, 0.1982, 0.4911], ["Ni", "4a", 0, 0, 0], ["Ni", "8f", 0, 0.1392, 0.9982], ["O", "8e", 0.25, 0.0068, 0.25], ["O", "8e", 0.25, 0.1339, 0.25], ["O", "8e", 0.25, 0.3556, 0.25], ["O", "8f", 0, 0.0696, 0.9538], ["O", "8f", 0, 0.2159, 0.0306]], "relaxed_in": "optB86b-vdW", "starting_structure": "a measured one from the Crystallography Open Database", "before_relaxation": {"space_group": "Cmce", "cell": {"a": 5.413, "b": 27.96, "c": 5.462}, "sites": [["La", "8f", 0, 0.0674, 0.4985], ["La", "8f", 0, 0.1997, 0.4908], ["Ni", "4a", 0, 0, 0], ["Ni", "8f", 0, 0.138, 0.9963], ["O", "8e", 0.25, 0.0057, 0.25], ["O", "8e", 0.25, 0.1338, 0.25], ["O", "8e", 0.25, 0.3549, 0.25], ["O", "8f", 0, 0.0689, 0.9553], ["O", "8f", 0, 0.2147, 0.0301]]}}, "measured": ["Measured at an unlisted temperature: a = 5.413 Å, b = 27.960 Å and c = 5.462 Å (Ling et al., Journal of Solid State Chemistry 152, 517, 2000; COD 1521522). The relaxed volume is 1.5% smaller. In the measured cell, the relaxed fractional coordinates put every atom within 0.05 Å of its measured place."], "notes_on_the_results": {"notes": ["Relaxed La₄Ni₃O₁₀: space group Cmce, 34 atoms in the primitive cell, 11.98 Å³ per atom, 7.27 g/cm³", "Neighbours: La1 has 12 O at 2.48 to 2.98 Å [LaO₁₂ cuboctahedron]. La2 has 9 O at 2.39 to 2.98 Å. Ni1 has 6 O (4 at 1.93 and 2 at 1.94 Å) [NiO₆ octahedron]. Ni2 has 6 O at 1.92 to 2.13 Å [NiO₆ octahedron, uneven bonds]. O1 and O2 have 2 Ni at 1.93 Å (169 to 171° apart) and 4 La at 2.55 to 2.81 Å. O3 has 2 Ni at 1.92 Å (171° apart) and 4 La (2 at 2.46 and 2 at 2.87 Å). O4 has 2 Ni at 1.94 Å (165° apart) and 4 La (1 at 2.48, 2 at 2.71 and 1 at 2.98 Å). O5 has 1 Ni at 2.13 Å and 5 La at 2.39 to 2.98 Å. The shortest La–Ni distance is 3.15 Å, La–La 3.63 Å and Ni–Ni 3.82 Å.", "DFT ends in this structure both from the starting structure and from a learned potential's guess.", "Formation energy: −2.571 eV per atom, from double hcp La (space group P6_3/mmc), ferromagnetic fcc Ni (space group Fm-3m) and O₂ molecules.", "Magnetism: antiferromagnetic, with no net moment. Spins are opposed in all of the Ni2–Ni2 pairs at 3.82 Å and in all at 3.85 Å. The spins form (110) layers 1.2 to 1.5 Å apart, two up and two down. The pairs that O bridges at over 140° are Ni–O–Ni at 3.82 Å (171°) and 3.85 Å (171°), all opposed. The moments within atomic spheres, whose radii are about 0.4 of each atom's shortest bond and so grow with it, are Ni2 ±0.46, O5 ±0.04 μB.", "This is the lowest state found from eight collinear starts. On the structure relaxed from parallel spins, rougher runs with fewer k-points give the states these energies in meV per magnetic atom, by the share of Ni2–Ni2 pairs that are opposed: this order (all at 3.82 Å, all at 3.85 Å and half at 6.69 Å), −7.9; parallel (no moment on Ni), 0; none at 3.82 Å, none at 3.85 Å and all at 6.69 Å (0.2 μB on Ni), +2.3; no moments, +3.0. With each relaxed and with the full k-points, this state lies 11.1 meV per magnetic atom below parallel spins. The atoms that count as magnetic here are 2/3 of the Ni.", "Band gap (optB86b-vdW): none, so it is a metal. The density of states at the Fermi level, averaged over about 0.1 eV, is 0.18 per eV per atom."]}, "run_times": {"this_calculation": ["The learned potential PET-OMat, first guess at the structure, which DFT may not use (34 atoms): 14 s on 4 vCPUs (AMD EPYC).", "VASP, optB86b-vdW single point, 14 runs: from 7.9 min (34 atoms, 30 k-points, spin-polarised, light settings) to 9.5 h (68 atoms, 24 k-points, spin-polarised, light settings) on 32 vCPUs, summing to 17 h.", "The learned potential PET-OMat, finite-difference Hessian to precondition DFT's relaxation, 5 runs (34 atoms): 11 to 18 s each on 4 vCPUs, summing to 65 s.", "VASP, optB86b-vdW relaxation, 5 runs (34 atoms, spin-polarised): from 56 min (60 k-points, 4 steps) to 2.9 h (20 k-points, 5 steps) on 32 vCPUs, summing to 9.9 h.", "VASP, optB86b-vdW single point with band energies (34 atoms, 120 k-points, bands at 77 k-points, spin-polarised): 73 min on 32 vCPUs (AMD EPYC).", "Together these used 895 vCPU-hours."]}}